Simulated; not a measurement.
{"formula": "TaPdGa", "space_group": "I4mm", "property": "band gap", "method": {"name": "HSE06, without phonons or spin–orbit coupling", "program": "dft", "known_error": "In our tests HSE06 closed several narrow gaps, of up to 0.3 eV, and an optical one of 0.75 eV. A zero can also be false where the real crystal has a lower symmetry."}, "values": {"band_gap_eV": 0.0, "band_gap_with_spin_orbit_eV": null}, "structure": {"cell": {"a": 2.9, "c": 11.016}, "sites": [["Ta", "2a", 0, 0, 0], ["Pd", "2a", 0, 0, 0.3185], ["Ga", "2a", 0, 0, 0.6699]], "relaxed_in": "r²SCAN", "starting_structure": "a calculated one from the Alexandria database"}, "ground_state": {"method": "r²SCAN", "program": "dft", "energy_above_hull_meV_per_atom": 74, "band_gap_eV": 0.0, "band_gap_with_spin_orbit_eV": 0.0, "magnetic_order": "none"}, "notes_on_the_results": {"notes": ["HSE06 with spin–orbit coupling wasn't run, since so plain a metal would have no gap with it either."]}, "run_times": {"this_property": ["HSE06 single point with band energies (3 atoms, 486 k-points, bands at 9 k-points): 13 s on 16 vCPUs (AMD EPYC)."]}}